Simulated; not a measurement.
{"formula": "Lu6Cu23", "space_group": "Fm-3m", "property": "relaxed structure and formation energy", "method": {"name": "r²SCAN", "program": "dft", "known_error": "On alloys and other crystals with few anions or none in our tests, it missed measured formation enthalpies by 0.05 eV per atom and volumes by 1.5% on average. Its competing phases and elements may have used any of our builds. Put on one zero, their energies agreed within 0.13 meV per atom in nine of ten, but about one magnetic run in fifty ended in another state."}, "notes": ["A learned potential took the relaxation's first steps, and DFT finished it. No distortion of lower symmetry was looked for, except any that an order of spins or orbitals brings, so the crystal may be unstable against one.", "The hull is built from a list of measured and predicted phases of these elements, in the same method. Most of those were relaxed by a learned potential and then loosely by DFT, which in a few left the potential's cell as it was.", "In our tests the cohesive energies of 22 transition metals missed by 0.4 eV per atom on average, and a compound carries its elements' errors in proportion.", "The states at the Fermi level are averaged over about 0.1 eV.", "A label such as Cu1 counts that element's sites, in the structure's order.", "The formation energy is relative to hcp Lu (ferromagnetic in r²SCAN, unlike the real metal; the moments lower that metal by about 25 meV per Lu atom) and fcc Cu.", "Our list of phases has no other structure of this formula, so none was compared."], "structure": {"cell": {"a": 11.894}, "sites": [["Lu", "24e", 0.2875, 0, 0], ["Cu", "4a", 0, 0, 0], ["Cu", "24d", 0, 0.25, 0.25], ["Cu", "32f", 0.1219, 0.1219, 0.1219], ["Cu", "32f", 0.327, 0.327, 0.327]], "relaxed_in": "r²SCAN", "before_relaxation": {"source": "a calculated one from the Materials Project", "space_group": "Fm-3m", "cell": {"a": 11.935}, "sites": [["Lu", "24e", 0.2881, 0, 0], ["Cu", "4a", 0, 0, 0], ["Cu", "24d", 0, 0.25, 0.25], ["Cu", "32f", 0.1213, 0.1213, 0.1213], ["Cu", "32f", 0.3279, 0.3279, 0.3279]]}}, "values": {"formation_energy_eV_per_atom": -0.2, "energy_above_hull_meV_per_atom": 24, "cohesive_energy_eV_per_atom": 4.18, "band_gap_eV": 0.0, "states_at_fermi_level_per_eV_per_atom": 0.53, "unenhanced_sommerfeld_coefficient_mJ_per_K2_per_mol_of_atoms": 1.25, "density_g_per_cm3": 9.91, "volume_Å3_per_atom": 14.51, "magnetic_order": "none", "dimensions_of_bonding": 3, "is_polar": false, "nearest_neighbours_Å": {"Cu–Cu": 2.43, "Lu–Cu": 2.84}, "neighbours": {"Lu": "12 Cu (4 at 2.84, 4 at 2.95 and 4 at 3.01 Å) and 4 Lu at 3.57 Å [1 more Cu at 3.42 Å]", "Cu1": "8 Cu at 2.51 Å [cube]", "Cu2": "8 Cu (4 at 2.43 and 4 at 2.60 Å) and 4 Lu at 3.01 Å [icosahedron]", "Cu3": "10 Cu at 2.51 to 2.90 Å and 3 Lu at 2.84 Å", "Cu4": "9 Cu (3 at 2.43 and 6 at 2.59 Å) and 3 Lu at 2.95 Å [icosahedron]"}, "lowest_mixture_of_other_formulas": [{"formula": "LuCu4", "space_group": "C2/m", "share_of_atoms": 0.948, "formation_energy_eV_per_atom": -0.222, "structure_is_by_analogy": true}, {"formula": "LuCu2", "space_group": "Imma", "share_of_atoms": 0.052, "formation_energy_eV_per_atom": -0.265, "structure_is_from": "the Materials Project"}], "energy_above_that_mixture_meV_per_atom": 24}, "notes_on_the_results": {"notes": ["The relaxed crystal is itself among the listed phases, one from the Materials Project, and the Materials Project or the COD lists a sample in its space group.", "No lower state came from starting with parallel or opposed spins."]}, "run_times": {"relaxation_and_ground_state": ["The learned potential PET-MAD, first guess at the structure, which DFT may not use (29 atoms): 10 s on 4 vCPUs (AMD EPYC).", "r²SCAN single point, 4 runs (29 atoms): from 33 s (128 k-points, light settings) to 65 s (5×5×5 k-mesh, light settings) on 4 vCPUs (Intel Xeon), summing to 3.0 min.", "r²SCAN single point, 9 runs: from 18 s (29 atoms, 5×5×5 k-mesh, spin-polarised, light settings) to 1.7 min (58 atoms, 54 k-points, spin-polarised, light settings) on 16 vCPUs (Intel Xeon), summing to 7.9 min.", "r²SCAN relaxation (29 atoms, 5×5×5 k-mesh, 5 steps): 25 s on 16 vCPUs (Intel Xeon).", "r²SCAN single point with band energies (29 atoms, 5×5×5 k-mesh, bands at 29 k-points): 23 s on 16 vCPUs (Intel Xeon).", "Together these used 2.5 vCPU-hours."]}}